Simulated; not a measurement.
{"formula": "Mg3P2", "space_group": "Ia-3", "property": "point defect", "of": {"defect": "interstitial H"}, "method": {"name": "r²SCAN supercell at one k-point, searched from several starting structures in PBEsol, corrected for its size, and set against HSE06's band edges", "program": "VASP 6.6.1, with our DFT code for the band edges and the permittivity, and pydefect 0.10.1 for the correction", "known_error": "Hydrogen's levels were 0.07 eV from measured ones on average in eight semiconductors; formation energies were 0.5 eV off for Schottky and Frenkel pairs, nearly all in halides, and a like calculation of neutral oxygen vacancies was 0.8 eV off."}, "notes": ["Aligned by the mean electrostatic potential, HSE06's valence-band top lies 0.31 eV below r²SCAN's, and its conduction-band bottom 0.03 eV below r²SCAN's, whose gap is 1.97 eV with the supercell's settings. Unless it is said below, a deep level stays put while those edges move, so its depth changes by that edge's shift.", "H₂ is taken as no richer than at 1000 K and 1 bar, and all else is at 0 K.", "Only its likeliest places were calculated, so a lower one may have been missed. Only the nearest neighbours are listed, so longer bonds may be left out.", "The remaining notes are on the crystal's structure and ground state.", "The gap in r²SCAN is typically 20 to 30% too narrow, by our tests."], "structure": {"cell": {"a": 12.011}, "sites": [["Mg", "48e", 0.1038, 0.1362, 0.6299], ["P", "8a", 0, 0, 0], ["P", "24d", 0.2737, 0, 0.25]], "relaxed_in": "r²SCAN", "starting_structure": "a measured one from the Crystallography Open Database"}, "values": {"host_band_gap_eV": 2.24, "stable_charges": [1, -1], "transition_levels": [{"charges": "+1/-1", "above_valence_band_eV": 1.44, "below_conduction_band_eV": 0.8}], "formation_energy_with_fermi_level_at_valence_band_top_eV": {"+1": 0.08, "-1": 2.96}, "formation_energy_with_fermi_level_in_mid_gap_eV": 1.2, "growth_for_these_energies": {"favours_the_defect": "most", "chemical_potentials_from_elements_at_0_K_eV": {"H": -0.71}, "in_equilibrium_with": ["H₂ gas at 1000 K and 1 bar"]}}, "ground_state": {"method": "r²SCAN", "program": "our DFT code", "energy_above_hull_meV_per_atom": 0, "magnetic_order": "none"}, "notes_on_the_results": {"notes": ["Charges from +1 to −1 were calculated, in a supercell of 80 atoms whose images lie 12.0 Å apart. There, at one mean-value k-point, away from Γ, VASP relaxed 13 defect structures with PBEsol, and then, with r²SCAN, the best at each charge that the defect held. A relaxation stops, often at its first step in the second functional, once it is predicted to gain under 4 meV more in the first or 8 meV in the second, and that gain is counted. One that runs out of steps may have up to 50 meV left. The size correction (after Kumagai and Oba) uses a static permittivity of 11.0.", "The level (+1/−1) takes more than one electron at once (negative U), and there the charge 0 lies 0.76 eV higher by a hydrogen-like estimate.", "At a charge of +1, it has 1 P at 1.45 Å. At a charge of −1, it has 2 Mg at 1.92 Å."]}, "run_times": {"this_property": ["Our DFT code, r²SCAN single point (40 atoms, 3×3×3 k-mesh): 14 s on 4 vCPUs (AMD EPYC).", "Our DFT code, HSE06 single point (40 atoms, 3×3×3 k-mesh): 93 s on 32 vCPUs (AMD EPYC).", "Our DFT code, r²SCAN single point with band energies (40 atoms, 3×3×3 k-mesh, bands at 4 k-points): 8 s on 16 vCPUs (AMD EPYC).", "Our DFT code, r²SCAN DFPT Γ-point phonons, permittivity and Born charges with their ground state (40 atoms, 3×3×3 k-mesh, further k-points of its own for the field's response): 2.4 min on 16 vCPUs (AMD EPYC).", "pydefect, finite-size charge corrections, 13 runs: 2 to 4 s each on 4 vCPUs, summing to 31 s.", "Its runs, timed or not, include those on the perfect crystal, and any on an element, but not those behind its hull of competing phases."]}}